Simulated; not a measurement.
{"formula": "W3MoS8", "space_group": "P-6m2", "property": "point defect", "of": {"defect": "S vacancy", "site": ["S", "2h", "1/3", "2/3", 0.4376]}, "method": {"name": "DD-RSH-CAM supercell at one k-point, with the atoms relaxed from where r²SCAN+rVV10 left them after a search in PBEsol, and corrected for its size, with r²SCAN+rVV10's changes of energy in a larger supercell of 228 atoms", "program": "VASP 6.6.1, with our DFT code for the band gap and the permittivities, and pydefect 0.10.1 for the correction", "known_error": "Seven anion vacancies' levels were 0.2 eV from measured ones on average; those tests had no larger supercell and no relaxation in the hybrid."}, "notes": ["An element's sites are numbered in the order in which the structure lists them."], "caution": "Some of these results are doubtful; see the notes after them.", "values": {"stable_charges": null, "transition_levels": null}, "structure": {"cell": {"a": 3.171, "c": 24.954}, "sites": [["W", "1a", 0, 0, 0], ["W", "2h", "1/3", "2/3", 0.2503], ["Mo", "1b", 0, 0, 0.5], ["S", "2g", 0, 0, 0.1877], ["S", "2g", 0, 0, 0.3129], ["S", "2h", "1/3", "2/3", 0.0626], ["S", "2h", "1/3", "2/3", 0.4376]], "relaxed_in": "r²SCAN+rVV10", "starting_structure": "an ordered model of a disordered alloy, made by putting other elements into a structure from the Materials Project or the Crystallography Open Database and relaxing it with the learned potential PET-OMat"}, "ground_state": {"method": "r²SCAN+rVV10", "program": "our DFT code", "energy_above_hull_meV_per_atom": 0, "magnetic_order": "none"}, "notes_on_the_results": {"notes": ["Charges from +2 to −2 were calculated, in a supercell of 108 atoms whose images lie 9.5 Å apart. There, at one mean-value k-point, away from Γ, VASP relaxed 27 defect structures with PBEsol, and then, with r²SCAN+rVV10, the best at each charge that the defect held. A relaxation stops, often at its first step in the second functional, once it is predicted to gain under 4 meV more in the first or 8 meV in the second, and that gain is counted. One that runs out of steps may have up to 50 meV left. The size correction (after Kumagai and Oba) uses a static permittivity taken as 5.5 to 13.7 by axis. In our DFT code's perturbation theory with r²SCAN a polar vibration is too near zero in frequency to fix the permittivity, and that vibration is taken as real and very soft. Each of three sites of S had its own search through the charges. The numbers here are for the site S4, on which the defect costs least in r²SCAN+rVV10, to within 0.1 eV, in mid-gap. Of the four sites that S has, only three were calculated.", "VASP then relaxed the perfect cell and three of the defect's structures in DD-RSH-CAM, on the same lattice but without dispersion forces. The perfect cell's atoms moved by up to 0.03 Å, which gained 0.41 eV, and the defect's structures were given the same moves beforehand. The valence-band top is the perfect cell's highest level, moved by r²SCAN's step from its k-point to the true top, and the gap of 1.4 eV is DD-RSH-CAM's by our DFT code. These values leave out spin–orbit coupling, which narrows the ground state's gap by 0.02 eV. DD-RSH-CAM's share of exact exchange falls from 100% at short range to 9% at long range, which is the inverse of the crystal's electronic permittivity, and is half way between at 0.3 Å. Where a band edge is made of d levels whose shell isn't full, DD-RSH-CAM's gap can be far too wide: by 1 to 3 eV in the monoxides from MnO to NiO (Liu et al., 2020, J. Phys.: Condens. Matter 32, 015502). In our tests it is 0.7 eV too wide in TiO₂, whose shell is empty, and in LiCoO₂, whose cobalt has no moment, it is 6.5 eV where HSE06 gives 4.2.", "With r²SCAN+rVV10, VASP also relaxed the states that are stable or nearly so in a larger supercell, of 228 atoms whose images lie 13.8 Å apart, and corrected them likewise. That changed their energies by −0.08 eV at 0, −0.16 eV at −1 and +0.16 eV at −2. DD-RSH-CAM wasn't run in that cell, and its energies at those charges are given the same changes.", "Its levels in DD-RSH-CAM aren't settled, since not every run finished soundly.", "Counting from the valence-band top, the study from r²SCAN+rVV10's energies, in HSE06's gap of 1.3 eV, has (0/−1) at 0.82 eV. That puts (0/−1) 0.50 eV below HSE06's conduction-band bottom.", "These further numbers aren't settled. By DD-RSH-CAM's own states, at 0 and −1, (0/−1) lies 0.52 eV below the conduction-band bottom.", "The remaining notes are on the crystal's structure and ground state.", "At its size, the gap in r²SCAN+rVV10 is typically 20 to 40% too narrow, by our tests, and can be under half the real one."]}, "run_times": {"this_property": ["Our DFT code, r²SCAN DFPT permittivity and Born charges with their ground state (12 atoms, 162 k-points, 162-point k-mesh for the density and further k-points of its own for the field's response): 30 s on 16 vCPUs (AMD EPYC).", "Our DFT code, RPA@r²SCAN dielectric matrix at one q-point with its ground state (12 atoms, 9 k-points, 906 empty bands, 150 eV screening cutoff): 23 s on 16 vCPUs (AMD EPYC).", "Our DFT code, DD-RSH-CAM single point, 2 runs (12 atoms, 162 k-points): 68 to 95 s each on 16 vCPUs (AMD EPYC).", "Our DFT code, DD-RSH-CAM's screened stand-in single point with band energies (12 atoms, 162 k-points, bands at 1 k-point): 68 s on 16 vCPUs (AMD EPYC).", "Our DFT code, r²SCAN single point, 2 runs (12 atoms): 8 s (49 k-points) and 18 s (288 k-points) on 4 vCPUs (AMD EPYC).", "Our DFT code, r²SCAN single point with band energies (12 atoms, 200 k-points, bands at 91 k-points): 10 s on 16 vCPUs (AMD EPYC).", "Our DFT code, r²SCAN single point with band energies, 2 runs (12 atoms): 12 s (162 k-points, bands at 4 k-points) and 16 s (200 k-points, bands at 13 k-points) on 4 vCPUs (AMD EPYC).", "Our DFT code, HSE06 single point with band energies (12 atoms, 162 k-points, bands at 1 k-point): 61 s on 16 vCPUs (AMD EPYC).", "Our DFT code, HSE06 single point (12 atoms, 162 k-points): 59 s on 16 vCPUs (AMD EPYC).", "Our DFT code, r²SCAN DFPT Γ-point phonons, permittivity and Born charges with their ground state (12 atoms, 162 k-points, 162-point k-mesh for the density and further k-points of its own for the field's response): 52 s on 16 vCPUs (AMD EPYC).", "pydefect, finite-size charge corrections, 30 runs: 2 to 4 s each on 4 vCPUs, summing to 84 s.", "Its runs, timed or not, include those on the perfect crystal, and the semilocal search for the defect's structures."]}}